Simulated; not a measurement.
{"material": "amorphous Hf₀.₆Ti₀.₄O₁.₄₅N₀.₃₆ on monolayer MoS₂", "family": "amorphous insulators on monolayer channels", "design": {"channel": "MoS2", "host": "Hf", "guest": "Ti", "share": 0.4, "nitrogen": 0.2}, "what": "one cell of amorphous Hf₀.₆Ti₀.₄O₁.₄₅N₀.₃₆", "formula": "Hf22Ti15N14O53", "method": "Quenched from the melt with the learned potential PET-MAD, which also gave the vibrations, and relaxed with its cell in r²SCAN (our DFT code). The gap with vibrations is from one snapshot, so its difference from the gap at rest is noisy. A gap is at Γ. It passes over one filled level for every 20 anions, and up to as many empty ones that are spread over fewer than ten atoms. The optical permittivity is from r²SCAN in VASP.", "check_against_measurements": {"summary": "This method failed its check, against 20 barriers for holes by photoemission on MoS₂ and WS₂ of one or more layers. A change of insulator was 1.31 eV off (root mean square), where 0.5 was allowed and predicting no change gives 1.28. The values were 1.0 eV off, and the worst, one each of TiO₂ and ZnO, 2.5 eV. Three changes of channel on silica were 0.95 eV off, against 0.57. Six conduction edges by internal photoemission were from 0.4 eV too low to 1.4 eV too high. These figures are from before hydrogen was tethered to the anions in the melt. The channel's gap, which the barrier for electrons subtracts, is unchecked, as are the density, the permittivity and the bonds.", "properties": {}}, "caveats": ["By our own rule, a cell is partly crystallised if its cations' strongest Bragg peak is over half a perfect crystal's. Glassy ones have 0.15 to 0.4 of it, and some lie between.", "The hybrid's gaps of these glasses can miss those of real films by about 2 eV either way. Silica's is 9.9 eV against a measured 8.9 (Afanas'ev and Stesmans, 2000)."], "quench_ps": 14.4, "partly_crystallised": false, "density_g_cm3": 7.36, "optical_permittivity_zz": 5.322, "gap_ev": {"r2scan": 2.773, "hse06": 3.735, "dielectric_dependent_pbe0": 3.961, "dielectric_dependent_pbe0_with_vibrations": 3.826}, "cations": {"Hf": {"anions_around": 6.5, "median_bond_angstrom": 2.138}, "Ti": {"anions_around": 5.733, "median_bond_angstrom": 1.968}}, "largest_force_left_ev_angstrom": 0.06, "structure_from_learned_potential": {"lattice_angstrom": [[10.86, 0.0, 0.0], [0.0, 10.86, 0.0], [0.0, 0.0, 10.86]], "sites_fractional": [["N", 0.7764, 0.81, 0.0268], ["O", 0.2865, 0.0835, 0.3253], ["Hf", 0.8633, 0.7238, 0.1738], ["O", 0.3028, 0.9504, 0.1198], ["Hf", 0.8466, 0.9621, 0.3687], ["Ti", 0.9307, 0.4265, 0.6627], ["O", 0.0611, 0.7646, 0.553], ["O", 0.7178, 0.8427, 0.2669], ["Ti", 0.3826, 0.3821, 0.7183], ["O", 0.897, 0.2424, 0.5766], ["O", 0.8885, 0.0207, 0.7139], ["O", 0.9486, 0.1466, 0.3412], ["Ti", 0.8829, 0.3099, 0.4079], ["O", 0.209, 0.096, 0.9599], ["O", 0.9635, 0.8284, 0.3056], ["Hf", 0.3795, 0.1188, 0.0607], ["Hf", 0.5815, 0.7003, 0.3008], ["N", 0.2016, 0.8905, 0.414], ["Ti", 0.1121, 0.42, 0.9238], ["O", 0.6089, 0.077, 0.6862], ["Hf", 0.9923, 0.4468, 0.1771], ["O", 0.884, 0.5618, 0.0594], ["Hf", 0.8943, 0.625, 0.8773], ["Hf", 0.4488, 0.6587, 0.5659], ["O", 0.9594, 0.44, 0.8399], ["Ti", 0.209, 0.8613, 0.59], ["O", 0.7194, 0.0562, 0.4735], ["O", 0.5454, 0.2944, 0.268], ["Ti", 0.5884, 0.7387, 0.8122], ["O", 0.0228, 0.7842, 0.0577], ["O", 0.8758, 0.5905, 0.6825], ["Ti", 0.6377, 0.4657, 0.7562], ["O", 0.7614, 0.3559, 0.7246], ["Hf", 0.3663, 0.902, 0.3002], ["O", 0.9856, 0.99, 0.4986], ["O", 0.886, 0.4698, 0.4942], ["Ti", 0.1182, 0.0515, 0.372], ["Hf", 0.3487, 0.1266, 0.5027], ["O", 0.0352, 0.6256, 0.2275], ["O", 0.4066, 0.7388, 0.3998], ["O", 0.2263, 0.7562, 0.2103], ["Hf", 0.8357, 0.9294, 0.894], ["Hf", 0.7786, 0.6301, 0.5093], ["N", 0.5214, 0.0432, 0.1684], ["Hf", 0.6411, 0.9082, 0.5806], ["O", 0.3308, 0.9882, 0.6305], ["N", 0.3618, 0.4822, 0.5678], ["Hf", 0.2532, 0.0934, 0.776], ["N", 0.6918, 0.8677, 0.7674], ["O", 0.0964, 0.6054, 0.8995], ["N", 0.7677, 0.0679, 0.2116], ["N", 0.7145, 0.3161, 0.4254], ["Ti", 0.3769, 0.7962, 0.033], ["Hf", 0.4266, 0.4502, 0.0081], ["O", 0.0513, 0.3794, 0.3415], ["O", 0.6157, 0.74, 0.4757], ["N", 0.329, 0.2322, 0.6732], ["O", 0.0909, 0.4164, 0.6249], ["O", 0.5529, 0.3533, 0.6362], ["Ti", 0.1528, 0.666, 0.0798], ["O", 0.4258, 0.0843, 0.8843], ["O", 0.1791, 0.5971, 0.4176], ["O", 0.1169, 0.9607, 0.6986], ["Ti", 0.9462, 0.8598, 0.6341], ["Hf", 0.6916, 0.2231, 0.5964], ["N", 0.6876, 0.0408, 0.9542], ["O", 0.5221, 0.1925, 0.4869], ["O", 0.9585, 0.0341, 0.9954], ["O", 0.5189, 0.3894, 0.8575], ["O", 0.4905, 0.9804, 0.4213], ["Hf", 0.6016, 0.1259, 0.3192], ["N", 0.8136, 0.8236, 0.5317], ["Hf", 0.1267, 0.9447, 0.0356], ["Hf", 0.6744, 0.4318, 0.2436], ["O", 0.6998, 0.6005, 0.8534], ["Hf", 0.2723, 0.644, 0.8309], ["N", 0.7591, 0.6019, 0.3031], ["Hf", 0.4862, 0.3762, 0.4523], ["O", 0.8408, 0.3351, 0.2171], ["O", 0.5037, 0.8093, 0.6663], ["O", 0.5777, 0.4949, 0.1031], ["Ti", 0.6694, 0.9552, 0.1164], ["O", 0.2813, 0.7224, 0.6545], ["O", 0.6318, 0.5703, 0.6122], ["Ti", 0.1162, 0.7347, 0.3546], ["O", 0.5043, 0.8403, 0.9218], ["O", 0.0807, 0.0435, 0.1946], ["O", 0.0182, 0.3006, 0.0557], ["N", 0.2679, 0.44, 0.8521], ["O", 0.4854, 0.798, 0.1784], ["O", 0.3208, 0.3064, 0.4095], ["N", 0.2324, 0.8122, 0.9335], ["Hf", 0.1902, 0.4254, 0.4732], ["O", 0.0899, 0.1908, 0.7594], ["O", 0.3645, 0.2973, 0.0774], ["Hf", 0.934, 0.1527, 0.1432], ["O", 0.1498, 0.1515, 0.5094], ["O", 0.4588, 0.6091, 0.7754], ["N", 0.3433, 0.627, 0.0179], ["Ti", 0.5766, 0.0021, 0.8407], ["O", 0.534, 0.5248, 0.3555], ["O", 0.9364, 0.7929, 0.8011], ["Ti", 0.0096, 0.1171, 0.6386], ["O", 0.1528, 0.4839, 0.0829]]}, "structure_after_r2scan": {"lattice_angstrom": [[11.002, 0.18, 0.041], [0.18, 10.861, 0.063], [0.041, 0.063, 10.745]], "sites_fractional": [["N", 0.778, 0.8162, 0.031], ["O", 0.2827, 0.0864, 0.3204], ["Hf", 0.8655, 0.7253, 0.175], ["O", 0.3018, 0.9468, 0.1192], ["Hf", 0.8479, 0.9641, 0.3685], ["Ti", 0.9286, 0.422, 0.6634], ["O", 0.0659, 0.7641, 0.5504], ["O", 0.7176, 0.8468, 0.27], ["Ti", 0.3839, 0.3783, 0.7185], ["O", 0.8953, 0.2403, 0.5777], ["O", 0.8871, 0.0195, 0.7126], ["O", 0.9465, 0.1473, 0.3394], ["Ti", 0.8817, 0.3071, 0.4076], ["O", 0.2067, 0.0964, 0.9604], ["O", 0.9619, 0.8249, 0.3077], ["Hf", 0.3744, 0.1159, 0.0619], ["Hf", 0.5874, 0.7055, 0.3025], ["N", 0.2011, 0.8917, 0.4094], ["Ti", 0.1156, 0.4223, 0.9231], ["O", 0.6074, 0.0776, 0.6865], ["Hf", 0.9947, 0.4463, 0.1792], ["O", 0.8896, 0.5657, 0.059], ["Hf", 0.8935, 0.6229, 0.8744], ["Hf", 0.4531, 0.6581, 0.5673], ["O", 0.9608, 0.4403, 0.8402], ["Ti", 0.2102, 0.8637, 0.5881], ["O", 0.7159, 0.0539, 0.4718], ["O", 0.545, 0.2997, 0.267], ["Ti", 0.5867, 0.739, 0.8144], ["O", 0.0245, 0.7865, 0.0575], ["O", 0.8768, 0.5904, 0.6796], ["Ti", 0.6346, 0.4651, 0.7608], ["O", 0.7593, 0.3548, 0.7276], ["Hf", 0.3668, 0.9037, 0.3012], ["O", 0.9863, 0.989, 0.4972], ["O", 0.8792, 0.4661, 0.4944], ["Ti", 0.1186, 0.054, 0.3702], ["Hf", 0.3503, 0.1293, 0.4986], ["O", 0.0382, 0.6241, 0.229], ["O", 0.4098, 0.7439, 0.4039], ["O", 0.2246, 0.7538, 0.2082], ["Hf", 0.8366, 0.9317, 0.8929], ["Hf", 0.7791, 0.6302, 0.5117], ["N", 0.5209, 0.0436, 0.1681], ["Hf", 0.6423, 0.908, 0.5836], ["O", 0.3275, 0.9891, 0.6258], ["N", 0.3611, 0.4834, 0.5702], ["Hf", 0.252, 0.0928, 0.775], ["N", 0.6901, 0.8652, 0.7702], ["O", 0.0981, 0.6055, 0.8978], ["N", 0.7676, 0.0707, 0.2096], ["N", 0.7149, 0.312, 0.4234], ["Ti", 0.3747, 0.7915, 0.0357], ["Hf", 0.4268, 0.4461, 0.0111], ["O", 0.0508, 0.3792, 0.3465], ["O", 0.6193, 0.7429, 0.4776], ["N", 0.3279, 0.2319, 0.6719], ["O", 0.0865, 0.4135, 0.6241], ["O", 0.5534, 0.355, 0.6356], ["Ti", 0.1516, 0.664, 0.0825], ["O", 0.4224, 0.0837, 0.8841], ["O", 0.1821, 0.595, 0.416], ["O", 0.117, 0.959, 0.6999], ["Ti", 0.9477, 0.8576, 0.6312], ["Hf", 0.6899, 0.2231, 0.5981], ["N", 0.6869, 0.0447, 0.9504], ["O", 0.5216, 0.1952, 0.4873], ["O", 0.958, 0.0353, 0.9917], ["O", 0.5189, 0.3842, 0.8596], ["O", 0.4853, 0.9866, 0.4197], ["Hf", 0.6003, 0.1294, 0.3176], ["N", 0.8157, 0.8238, 0.533], ["Hf", 0.127, 0.9439, 0.0343], ["Hf", 0.6754, 0.4329, 0.2433], ["O", 0.7021, 0.5982, 0.8539], ["Hf", 0.2722, 0.6445, 0.8305], ["N", 0.7597, 0.6017, 0.2992], ["Hf", 0.4838, 0.3785, 0.4506], ["O", 0.843, 0.3393, 0.215], ["O", 0.5055, 0.808, 0.667], ["O", 0.5781, 0.4901, 0.0996], ["Ti", 0.672, 0.9589, 0.1161], ["O", 0.2856, 0.7252, 0.654], ["O", 0.6336, 0.5702, 0.6145], ["Ti", 0.1159, 0.7353, 0.3559], ["O", 0.5046, 0.8393, 0.9274], ["O", 0.0766, 0.0413, 0.1939], ["O", 0.0213, 0.3007, 0.0573], ["N", 0.2702, 0.4389, 0.8523], ["O", 0.4835, 0.7959, 0.1788], ["O", 0.3219, 0.3083, 0.4071], ["N", 0.2349, 0.8137, 0.9288], ["Hf", 0.1895, 0.4237, 0.4742], ["O", 0.0883, 0.1885, 0.7574], ["O", 0.3639, 0.2945, 0.079], ["Hf", 0.9325, 0.1549, 0.139], ["O", 0.1476, 0.1518, 0.5084], ["O", 0.4616, 0.6083, 0.7793], ["N", 0.3391, 0.6232, 0.0196], ["Ti", 0.5749, 0.0026, 0.8426], ["O", 0.5398, 0.5296, 0.3611], ["O", 0.9338, 0.7907, 0.7996], ["Ti", 0.0098, 0.1135, 0.6388], ["O", 0.1526, 0.4815, 0.0834]]}, "run_times": ["r²SCAN and HSE06 on the channel in our DFT code, 2 runs (3 to 12 atoms): 8 to 30 s each on 16 vCPUs (AMD EPYC, Intel Xeon).", "melt, quench and vibrations of the glass with PET-MAD, 6 runs (104 atoms): 2,170 to 2,314 s each on 4 vCPUs (AMD EPYC).", "r²SCAN relaxation of the glass in our DFT code, 6 runs (104 atoms): 270 to 651 s each on 16 vCPUs (AMD EPYC, Intel Xeon).", "levels of the glass in our DFT code, once with HSE06 and twice with dielectric-dependent PBE0, 6 runs (104 atoms): 491 to 787 s each on 16 vCPUs (AMD EPYC).", "melt and quench of the film with PET-MAD, 16 runs (124 atoms): 1,857 to 2,975 s each on 4 vCPUs (AMD EPYC).", "relaxation of the sheet on the film with PET-MAD and D3, 16 runs (160 atoms): 439 to 855 s each on 4 vCPUs (AMD EPYC).", "r²SCAN+rVV10 relaxation of the stack in our DFT code, 16 runs (160 atoms): 104 to 198 s each on 16 vCPUs (AMD EPYC, Intel Xeon)."]}